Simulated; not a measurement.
{"formula": "SrVO3", "space_group": "P4/mbm", "property": "Bader charges", "method": {"name": "r²SCAN+U (U = 1 eV on V), with Bader's analysis of the density", "program": "our DFT code", "known_error": "In our tests on over 100 crystals, our DFT code's and VASP's mean charges of an element differed by 0.01 e in the median, and by about 0.3 e at most, in perchlorates, where our DFT code's match a calculation with all the electrons."}, "notes": ["Sites are numbered by element in the order of the structure's list, and are given only where an element's atoms differ by 0.05 e or more.", "A Bader charge is not an oxidation state: in a salt it's usually smaller, and in an alloy it also counts how the atoms share the space.", "Our own script averages the atoms' charges, and gives any maximum of the density on a bond between two like atoms of a non-metal or metalloid to those atoms.", "The remaining notes are on the crystal's structure and ground state.", "r²SCAN+U can choose the wrong magnetic order, or give one to a crystal that really has none.", "A U can give moments to a compound with one d electron that really has none, as it does the metal SrVO₃, and VO₂, whose ions really pair."], "values": {"mean_charges_e": {"Sr": 1.63, "V": 2.2, "O": -1.28}, "charges_of_unlike_sites_e": {"O1": -1.32, "O2": -1.26}, "mean_basin_volumes_Å3": {"Sr": 15.1, "V": 6.7, "O": 11.9}}, "structure": {"cell": {"a": 5.406, "c": 3.936}, "sites": [["Sr", "2a", 0, 0, 0], ["V", "2c", 0, 0.5, 0.5], ["O", "2d", 0, 0.5, 0], ["O", "4h", 0.2407, 0.7407, 0.5]], "relaxed_in": "r²SCAN+U (U = 1 eV on V)", "starting_structure": "a calculated one from the Open Quantum Materials Database"}, "ground_state": {"method": "r²SCAN+U", "program": "our DFT code", "energy_above_hull_meV_per_atom": 0, "magnetic_order": "antiferromagnetic"}, "notes_on_the_results": {"notes": ["The remaining notes are on the crystal's structure and ground state.", "The crystal's relaxation began in space group Pnma with 20 atoms in the primitive cell, and ended within 0.03 Å of the higher symmetry of space group P4/mbm."]}, "run_times": {"this_property": ["Our DFT code, r²SCAN+U single point with Bader charges (20 atoms, 400 k-points, spin-polarised): 25 s on 16 vCPUs (AMD EPYC)."]}}